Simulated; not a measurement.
{"formula": "Mg2C3", "space_group": "C2/m", "property": "spin–orbit splittings at the band edges", "method": {"name": "r²SCAN with spin–orbit coupling", "program": "dft", "known_error": "In our tests on 11 semiconductors with no atom heavier than tellurium, r²SCAN's split-off energies were typically 5% under the measured ones (in Carrier and Wei, arXiv:cond-mat/0403409), while its gaps are usually too narrow, and its spin splittings have had only one test against measurement (Sakano et al., arXiv:1205.3005)."}, "notes": ["The bands, and so the gap, were made self-consistent with spin–orbit coupling, with no atom moved.", "The crystal has an inversion, which with time reversal keeps every level twofold, so no band's spins are split.", "Coordinates of k are in the reciprocal axes of the conventional cell.", "The remaining notes are on the crystal's structure and ground state.", "The gap in r²SCAN is typically 20 to 30% too narrow, by our tests."], "caution": "The crystal's structure or ground state is in some doubt; see the notes after the results.", "values": {"r²SCAN_gap_without_the_coupling_eV": 1.86, "r²SCAN_gap_with_the_coupling_eV": 1.86, "valence_top_at": "zone-boundary point k = (0, 0, 0.5)", "conduction_bottom_at": "zone-boundary point k = (0, 1, 0)", "valence_spin_splitting_meV": 0, "valence_spin_splitting_coefficient_α_eV_Å": 0, "conduction_spin_splitting_meV": 0, "conduction_spin_splitting_coefficient_α_eV_Å": 0}, "structure": {"cell": {"a": 4.773, "b": 4.678, "c": 5.011, "beta": 104.31}, "sites": [["Mg", "4i", 0.3082, 0, 0.6984], ["C", "2a", 0, 0, 0], ["C", "4i", 0.1957, 0, 0.2386]], "relaxed_in": "r²SCAN", "starting_structure": "a calculated one from the Materials Cloud three-dimensional crystals database, as copied in the data set Massive Atomic Diversity"}, "ground_state": {"method": "r²SCAN", "program": "dft", "energy_above_hull_meV_per_atom": 112, "magnetic_order": "none"}, "notes_on_the_results": {"notes": ["Without the coupling, neither edge is a threefold level that lies clear of the other bands, so no split-off energy is given.", "The remaining notes are on the crystal's structure and ground state.", "Another structure of this formula, one from the Materials Project in space group Pnnm, lies 53 meV per atom below the crystal."]}, "run_times": {"this_property": ["r²SCAN+SOC single point with band energies (5 atoms, 192 k-points, with a search for the band edges): 11 s on 16 vCPUs (AMD EPYC)."]}}